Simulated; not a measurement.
{"formula": "ScNiSb", "space_group": "F-43m", "property": "refractive index and optical absorption", "method": {"name": "r²SCAN by independent particles, moved to HSE06's gap, without excitons, local fields, phonons or spin–orbit coupling", "program": "dft", "known_error": "In our tests on 54 crystals with direct gaps over 1.2 eV, it missed the refractive index measured below the gap by 3% on average, while Abbe numbers were about a quarter too high, and absorption near the edge was often only half the measured."}, "notes": ["The onsets share the error of HSE06's gap. In our tests on eight compounds of Cr, Fe, Co or Ni without moments, HSE06's gap was always wider than the measured one, by 0.5 to 2.3 eV, about as much as it lay above plain r²SCAN's.", "Coordinates of k are in the reciprocal axes of the conventional cell."], "caution": "Some of these results are doubtful; see the notes after them.", "structure": {"cell": {"a": 6.077}, "sites": [["Sc", "4a", 0, 0, 0], ["Ni", "4c", 0.25, 0.25, 0.25], ["Sb", "4b", 0.5, 0.5, 0.5]], "relaxed_in": "r²SCAN", "starting_structure": "a calculated one from the Materials Project"}, "values": {"refractive_index_at_long_wavelengths": 3.97, "electronic_permittivity": 15.8, "refractive_index_at_589_nm": 4.78, "abbe_number": null, "onset_of_direct_absorption_at_1_per_μm_eV": 1.55, "onset_above_band_gap_eV": 1.16, "onset_of_direct_absorption_at_10_per_μm_eV": 1.58, "direct_absorption_at_589_nm_per_μm": 33, "efficiency_of_an_ideal_solar_cell_0.5_μm_thick_by_direct_absorption_percent": 3.2}, "ground_state": {"method": "r²SCAN", "program": "dft", "energy_above_hull_meV_per_atom": 0, "magnetic_order": "none"}, "notes_on_the_results": {"notes": ["Every transition is moved up by 0.22 eV, which makes the least direct gap 1.55 eV, as in HSE06. The band gap in HSE06 is 0.39 eV, and without phonons nothing is absorbed between the two.", "The transition across r²SCAN's least direct gap, at a point near k = (0.2, 0.08, 0), is allowed: its Kane energy 2|p|²/m is 1.5 eV, as a mean over polarisations.", "Up to 9 eV, the mean ε₂, smoothed, has peaks of 19 at 2.5 eV, 16 at 4.8 eV and 7.5 at 7.0 eV.", "Light of 589 nm lies above the direct gap, so the index there is the real part of a complex one, which we haven't tested and which can change fast with the wavelength. The index doesn't rise from 656 nm to 486, where it is 4.87 and 4.19, so it has no Abbe number.", "Sunlight (AM1.5G) offers 67.0 mA/cm² above the band gap of 0.39 eV, of which a film 500 nm thick on a mirror, with no reflection at its front, absorbs 27.2. With only the radiative loss of a perfect absorber with that gap, a film's efficiency would be 3.2%. That counts only direct absorption. With so indirect a gap a real film also absorbs with a phonon's help, as silicon does, and could be far more efficient.", "Spin–orbit coupling, which is left out, narrows the least direct gap by 0.05 eV, and may move the onsets by as much.", "The remaining notes are on the crystal's structure and ground state.", "Without spin–orbit coupling, a narrow gap in r²SCAN of a compound of Sb, Te, Hg or Tl can be too wide as well as too narrow."]}, "run_times": {"this_property": ["HSE06 single point with band energies (3 atoms, 7×7×7 k-mesh, bands at 2 k-points): 25 s on 16 vCPUs (AMD EPYC).", "r²SCAN single point with independent-particle optics, 2 runs (3 atoms, 8×8×8 k-mesh): 4 s (1 k-point for the optics, 15 empty bands) and 8 s (22 empty bands) on 4 vCPUs (AMD EPYC).", "Together these used 7.5 vCPU-minutes."]}}